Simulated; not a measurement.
{"step": "SiHF2* → SiHF* + F*", "face": "CsCl-type RuSi(110)", "about": "Part of a network of reactions for the thermal atomic layer deposition of RuSi on itself. The slab was cut from the crystal at rev-vdW-DF2's lattice (a = 2.931 Å), and is 6.3 Å thick, with its lowest 50% of atoms held and Ru and Si outermost. In rev-vdW-DF2 it had the lowest surface energy of 8 endings of 5 low-index faces that aren't polar, each in its smallest cell, at chemical potentials midway between those of the film's equilibria with its two neighbouring solids. In rev-vdW-DF2's tests of this slab with Cl, CO and an adatom, a finer k-mesh than the energies' moved an energy of adsorption by up to 0.03 eV (1.5%), a wider cell (where the site was the same) by 0.02 eV (1.1%), and more held layers by 0.04 eV (2.2%), where the percentages are of those energies' mean size. The film is taken to be this form of the crystal, though it may grow in another, or be amorphous.", "method": "Plane-wave PAW DFT in our DFT code. rev-vdW-DF2 made the structures and vibrations, from starts that learned potentials proposed, and r²SCAN+rVV10, optB88-vdW and RPBE are single points on those structures. optB88-vdW is close kin to rev-vdW-DF2, so their agreement shows little, and RPBE has no dispersion, so it binds large fragments too weakly. A star marks what is adsorbed. Each fragment is alone in its cell on a clean face, where a film that grows is crowded and rough. Energies are electronic, with no zero-point energy unless they say so. The slab is Ru32Si32, with its lowest 32 atoms held, in a cell of 0.97 nm² by 22.5 Å, with a dipole correction. Its k-mesh is 2×2 shifted for structures and 3×3 for energies, which are extrapolated from a Gaussian smearing of 0.2 eV. Each energy had a search for lower electronic states. rev-vdW-DF2's also tested for a magnet, and the other methods have spin only where it found one. Wavenumbers are with the slab held still, so by the reduced mass the stretch of a bond to one of its atoms is too low, by up to about half where that atom is much the lighter. Reactants and products are each at their lowest found, and apart, from runs that aren't among those timed here. Atoms count as bonded within 1.22 times the sum of their covalent radii plus 0.1 Å, and hollows of different stacking aren't told apart.", "search": "The learned potential PET-MAD began 18 scans and 40 guesses with the bonds half made, and refined the lowest, which it also tried at 24 other places. Another learned potential climbed from 32 copies of the lowest tops. DFT tried 3 of the lowest paths, and a lower one may exist. Moves between sites and conformers are taken to be faster than the step. One calculator jumped between all these structures, which is the likely cause of any warning on its trajectory's energy.", "known_errors": ["Against 15 barriers of small molecules on Ru, Rh, Ir and NiAl, derived from measurements (three are those of functionals that match molecular beams, one of them RPBE), the mean absolute error was 0.41 eV (46% of the mean size) in rev-vdW-DF2, 0.50 (55%) in r²SCAN+rVV10, 0.35 (39%) in optB88-vdW and 0.16 (18%) in RPBE. On average rev-vdW-DF2 put the 7 from the gas 0.56 eV (77%) too low, the 5 splittings on the surface 0.29 eV (31%) too low and the 3 recombinations 0.28 eV (22%) too high. In rev-vdW-DF2, 29 differences between them of over 0.2 eV (0.87 on average) were 58% off, and 86% had the right sign. So rev-vdW-DF2 missed our pass mark (0.2 eV and 25%, with differences under 50% off and 85% right in sign). RPBE met it. Trends between faces are barely tested. No measured case had a halogen, a precursor or a large ligand, or was on Mo or a silicide.", "A random 162 steps were searched again on PET-MAD alone, about three times as hard and from another seed. In rev-vdW-DF2 its top was over 0.1 eV lower (about 14% of a typical barrier) in 24, and that much higher in 11. Only 10 of the lower ones were converged saddles that lead to the products, and those were at most 0.5 eV lower.", "As a test of the program alone, VASP made r²SCAN+rVV10 single points on the same structures for 1099 steps of smaller fragments without spin. Its barriers differed from our DFT code's by a mean 0.004 eV (0.6% of their mean size), and by at most 0.03."], "outcome": "The top is a saddle that was converged on DFT's forces, with a negative curvature along its mode. DFT relaxations from its two sides gave the structures before and after it. Those could stop at 0.05 eV/Å, so either may be a shelf and no true minimum.", "top_above_the_reactants_eV": {"rev-vdW-DF2": 1.28, "r²SCAN+rVV10": 1.51, "optB88-vdW": 1.1, "RPBE": 1.24, "range": "0.41 eV, 32% of their mean size (0.41 eV without RPBE)"}, "reaction_energy_eV": {"rev-vdW-DF2": 0.96, "r²SCAN+rVV10": 1.16, "optB88-vdW": 0.79, "RPBE": 0.9, "range": "0.37 eV, 39% of their mean size (0.37 eV without RPBE)", "signs": "agree"}, "rates": {"about": "By transition-state theory, at kT/h over the highest in free energy of the top and the two sides, with no tunnelling, diffusion or count of equivalent paths. Where two fragments meet, a constant is per site, and is to be multiplied by both coverages. The adsorbate's atoms vibrate harmonically on a rigid slab, with imaginary modes and those under 50 cm⁻¹ raised to that, which understates the entropy of what is loosely bound.", "°C": [200, 300, 400], "forward": {"rev-vdW-DF2_zero_point_change_to_the_top_eV": -0.01, "rev-vdW-DF2_prefactor_over_the_top_at_300_°C_per_s": "9.5e+12", "log10_rate_constant_per_s": {"rev-vdW-DF2": [-0.5, 1.8, 3.5], "r²SCAN+rVV10": [-3.0, -0.2, 1.8], "optB88-vdW": [1.4, 3.5, 4.9], "RPBE": [-0.1, 2.2, 3.9], "range": [4.4, 3.7, 3.1], "range_without_RPBE": [4.4, 3.7, 3.1]}}, "backward": {"rev-vdW-DF2_zero_point_change_to_the_top_eV": 0.0, "rev-vdW-DF2_prefactor_over_the_top_at_300_°C_per_s": "4.1e+12", "log10_rate_constant_per_s": {"rev-vdW-DF2": [9.3, 9.9, 10.3], "r²SCAN+rVV10": [8.9, 9.6, 10.0], "optB88-vdW": [9.4, 10.0, 10.4], "RPBE": [9.1, 9.7, 10.1], "range": [0.5, 0.4, 0.4], "range_without_RPBE": [0.5, 0.4, 0.4]}}}, "in_rev-vdW-DF2": {"apart": {"SiHF2*": "Si to 2 Ru; H to 1 Ru", "F*": "F to 1 Si", "SiHF*": "Si to 2 Ru and 1 Si"}, "along_the_path": {"before": {"eV_against_the_top_on_the_structures_mesh": -0.82, "parting_F1–Si2_Å": 1.62, "bonded": "Si to 1 Ru"}, "top": {"eV_against_the_top_on_the_structures_mesh": 0.0, "parting_F1–Si2_Å": 2.75, "bonded": "F to 1 Si; Si to 1 Ru"}, "after": {"eV_against_the_top_on_the_structures_mesh": -0.37, "parting_F1–Si2_Å": 3.62, "bonded": "F to 1 Si; Si to 2 Ru and 1 Si"}}, "at_the_top": {"bonds_to_the_slab_Å": {"F1–Si(s)": [1.67], "Si2–Ru(s)": [2.25]}, "own_bonds_Å": {"Si2–H3": 1.5, "Si2–F4": 1.61}, "bader_charge_e": -0.43, "bader_charges_e": {"F1": -0.88, "Si2": 1.92, "H3": -0.62, "F4": -0.85}, "work_function_eV": {"clean": 5.14, "with_it": 5.3}, "d_band_centre_of_the_bonded_atoms_when_clean_eV": -1.33, "largest_move_of_a_slab_atom_Å": 0.63, "wavenumbers_cm-1": "51i 43 109 123 143 183 349 493 554 837 851 2134", "structure_Å": "F1 0.00 0.00 2.30; Si2 2.72 0.39 2.17; H3 2.38 1.54 3.07; F4 3.35 -0.66 3.22; Si(s) -0.01 0.04 0.63; Ru(s) 2.45 0.03 -0.03"}}, "run_times": ["a search for a fragment's poses with the learned potential PET-MAD (68 atoms): 476 s on 16 vCPUs (Intel Xeon).", "a search for a step's saddles with the learned potential PET-MAD (68 atoms): 989 s on 16 vCPUs (AMD EPYC).", "rev-vdW-DF2 search for a saddle and its ends in our DFT code, with the learned potential PET-MAD choosing the steps, 2 runs (68 atoms): 981 to 1,826 s each on 16 vCPUs (AMD EPYC, Intel Xeon).", "rev-vdW-DF2 relaxation of a slab in our DFT code (64 atoms): 22 s on 16 vCPUs (AMD EPYC).", "rev-vdW-DF2 single point on a slab in our DFT code, with a search for lower electronic states, 3 runs (64 to 68 atoms): 13 to 206 s each on 16 vCPUs (AMD EPYC).", "r²SCAN+rVV10 single point on a slab in our DFT code, with a search for lower electronic states, 2 runs (64 to 68 atoms): 57 to 296 s each on 16 vCPUs (AMD EPYC, Intel Xeon).", "optB88-vdW single point on a slab in our DFT code, with a search for lower electronic states, 2 runs (64 to 68 atoms): 25 to 27 s each on 16 vCPUs (AMD EPYC).", "RPBE single point on a slab in our DFT code, with a search for lower electronic states, 2 runs (64 to 68 atoms): 15 to 25 s each on 16 vCPUs (AMD EPYC).", "searches for saddles and their ends with a learned potential, and not DFT (68 atoms): 26 s on one shared H100.", "rev-vdW-DF2 force constants of an adsorbate by finite differences in our DFT code (68 atoms): 249 s on 16 vCPUs (AMD EPYC)."]}